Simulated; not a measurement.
{"formula": "CdF2", "space_group": "Fm-3m", "property": "relaxed structure and ground state", "method": {"name": "r²SCAN-L", "program": "VASP 6.6.1", "in_general": "The crystal is relaxed with density functional theory in VASP, a plane-wave PAW code, using r²SCAN-L, a meta-GGA functional that takes the density's Laplacian in place of the orbitals' kinetic energy, with spin. DFT starts from a learned potential's guess (PET-MAD or PET-OMat) where that lies near the starting structure, and from the starting structure too where the guess goes far. A few collinear magnetic orders are tried wherever a moment survives, and the relaxation keeps the starting symmetry unless such an order lowers it. All this is at 0 K, for perfectly ordered crystals, without zero-point energy, spin–orbit coupling, a Hubbard U or long-range dispersion forces. VASP gives the energies, forces and stresses, and our own optimiser moves the atoms and the cell, with the stress corrected for the finite cutoff. With moments it converges badly in VASP at these settings. In our tests on 16 small magnets a tenth of its runs failed, and only four crystals had a result after four or more hours on 16 CPUs. Four elements that it doesn't take here converged in it to energies that seem too low by over 0.1 eV per atom, and a compound could do the same.", "caveats": ["In our tests this functional took one or more elements, which it isn't run on, to energies that seem too low by over 0.1 eV per atom. A compound could do the same."]}, "structure": {"cell": {"a": 5.407}, "sites": [["Cd", "4a", 0, 0, 0], ["F", "8c", 0.25, 0.25, 0.25]], "relaxed_in": "r²SCAN-L", "starting_structure": "a measured one from the Crystallography Open Database", "before_relaxation": {"space_group": "Fm-3m", "cell": {"a": 5.388}, "sites": [["Cd", "4a", 0, 0, 0], ["F", "8c", 0.25, 0.25, 0.25]]}}, "values": {"volume_Å3_per_atom": 13.17, "density_g_per_cm3": 6.32, "formation_energy_eV_per_atom": -2.391, "band_gap_eV": 3.33, "least_direct_gap_eV": 3.87, "magnetic_order": "none"}, "measured": ["Measured at an unlisted temperature: a = 5.388 Å (Wyckoff, Crystal Structures, volume 1, 1963; COD 9009006). The relaxed volume is 1.1% larger."], "notes_on_the_results": {"notes": ["Relaxed CdF₂: space group Fm-3m, 3 atoms in the primitive cell, 13.17 Å³ per atom, 6.32 g/cm³", "Neighbours: Cd has 8 F at 2.34 Å [CdF₈ cube]. F has 4 Cd at 2.34 Å. The shortest Cd–Cd distance is 3.82 Å.", "Formation energy: −2.391 eV per atom, from hcp Cd (space group P6_3/mmc) and F₂ molecules.", "Magnetism: no moments survive from a start with parallel spins.", "Band gap (r²SCAN-L): 3.33 eV, indirect, from W to Γ. The least direct gap is 3.87 eV, at Γ."]}, "run_times": {"this_calculation": ["VASP, r²SCAN-L single point, 2 runs (3 atoms): 33 s (5×5×5 k-mesh, spin-polarised, light settings) and 45 s (8×8×8 k-mesh) on 4 vCPUs (AMD EPYC).", "The learned potential PET-OMat, finite-difference Hessian to precondition DFT's relaxation (3 atoms): 10 s on 4 vCPUs (AMD EPYC).", "VASP, r²SCAN-L relaxation (3 atoms, 5×5×5 k-mesh, 3 steps): 59 s on 4 vCPUs (AMD EPYC).", "VASP, r²SCAN-L single point with band energies (3 atoms, 6×6×6 k-mesh, bands at 83 k-points): 81 s on 4 vCPUs (AMD EPYC).", "Together these used 15 vCPU-minutes."]}}